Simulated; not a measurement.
{"formula": "RaSr3Mn4O12", "space_group": "P-6m2", "property": "altermagnetism and spin splitting", "method": {"name": "r²SCAN+U (U = 1.7 eV on Mn)", "program": "dft", "known_error": "Its classing of a given order agreed with a second analysis for all 137 antiferromagnets in our tests, and r²SCAN overstated the largest splitting by 40% in the one metal that we set against photoemission (Yang et al., arXiv:2405.12575)."}, "notes": ["The remaining notes are on the crystal's structure and ground state.", "Nearly all the compounds of Ra from which the hull is built are copies of like elements' compounds, so a missing competing phase is likelier than usual.", "In our tests on oxides, the gap in r²SCAN with a U missed measured ones by 0.5 eV on average, and was about as often too wide as too narrow.", "r²SCAN+U can choose the wrong magnetic order, or give one to a crystal that really has none."], "values": {"is_altermagnet": true, "largest_spin_moment_within_a_sphere_μB": 2.55, "wave_type": "g", "mean_splitting_in_the_top_1_eV_of_filled_states_eV": 0.009, "mean_splitting_in_the_bottom_1_eV_of_empty_states_eV": 0.003, "largest_splitting_in_those_filled_states_eV": 0.081, "is_clearly_below_other_sorts_of_order": true, "best_other_order_less_best_altermagnet_meV_per_magnetic_atom": 2.1}, "structure": {"cell": {"a": 5.534, "c": 9.176}, "sites": [["Ra", "1a", 0, 0, 0], ["Sr", "1d", "1/3", "2/3", 0.5], ["Sr", "2i", "2/3", "1/3", 0.2684], ["Mn", "2g", 0, 0, 0.3637], ["Mn", "2h", "1/3", "2/3", 0.1382], ["O", "3j", 0.4808, 0.5192, 0], ["O", "3k", 0.8492, 0.1508, 0.5], ["O", "6n", 0.1693, 0.8307, 0.2572]], "relaxed_in": "r²SCAN+U (U = 1.7 eV on Mn)", "starting_structure": "a guess, made by putting other elements into another crystal's structure, with its cell estimated from like compounds, by learned potentials and a fit to DFT's volumes"}, "ground_state": {"method": "r²SCAN+U", "program": "dft", "energy_above_hull_meV_per_atom": 41, "magnetic_order": "antiferromagnetic"}, "notes_on_the_results": {"notes": ["In the calculated order, spins are opposed in all of the Mn1–Mn1 pairs at 2.50 Å and in all of the Mn2–Mn2 pairs at 2.54 Å. An element's sites are numbered as they come in the structure. The real crystal's pattern can be another.", "It is an altermagnet, of g-wave type. No translation or inversion takes one spin's atoms to the other's, but a sixfold rotoinversion does. So the two spins' bands are split, with a sign that changes across four surfaces through Γ. Of the orders that were searched, the best that isn't an altermagnet lies 2.1 meV per Mn higher. That compares the best order of each sort on the structure and k-points of the search's rougher runs, and so leaves out what each gains by relaxing. An order that alternates from cell to cell is no altermagnet. For each of the 3 distinct ways to double the cell, the one that is most like this order was also run, with no atom moved from this order's own relaxed structure. The lowest of those, which alternates across the (100) planes, lies 15 meV per Mn higher. The energy that is given for the best other order counts the lowest of the doubled cells too.", "The splittings leave out spin–orbit coupling, and are between each band and the same band of the other spin at its k-point. A mean splitting is over a mesh of 1,009 k-points that is skewed to keep off the planes where symmetry allows no splitting. The largest splitting found in the top 1 eV of the filled states is 0.081 eV, between −1.07 and −0.99 eV from the valence top, at a point near k = (0.3, 0.09, 0.33). Bands are paired in order of energy, which understates a splitting where they cross. Here k is in the reciprocal axes of the conventional cell."]}, "run_times": {"this_property": ["r²SCAN+U single point with band energies, 2 runs (20 atoms, 196 k-points, bands at 252 k-points, spin-polarised): 63 s to 4.0 min each on 16 vCPUs.", "r²SCAN+U single point, 4 runs (spin-polarised): from 41 s (20 atoms, 144 k-points) to 3.4 min (40 atoms, 72 k-points) on 16 vCPUs (Intel Xeon), summing to 7.2 min.", "Together these used 3.3 vCPU-hours."]}}